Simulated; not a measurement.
{"formula": "ZrSnSe3", "space_group": "C2/m", "property": "band gap under pressure", "method": {"name": "r²SCAN+rVV10, from cells of slightly less and more volume with the shape and atoms relaxed, at 0 K", "program": "dft", "known_error": "In our tests of r²SCAN on nine mostly stiff crystals without moments, the gap's dE/d ln V was on average 1.0 eV from the measured one and its dE/dP 7 meV per GPa, though a soft crystal's error per GPa can be many times that."}, "notes": ["The slopes leave out spin–orbit coupling, which can change them."], "caution": "The crystal's structure or ground state is in some doubt; see the notes after the results.", "values": {"gap_slope_with_pressure_meV_per_GPa": -107, "gap_slope_with_log_volume_eV": 2.99, "least_direct_gap_slope_with_log_volume_eV": 2.26, "hydrostatic_bulk_modulus_GPa": 28.0}, "structure": {"cell": {"a": 17.566, "b": 3.862, "c": 10.087, "beta": 122.13}, "sites": [["Zr", "4i", 0.1663, 0, 0.3127], ["Sn", "4i", 0.3691, 0, 0.1746], ["Se", "4i", 0.1737, 0, 0.0424], ["Se", "4i", 0.2036, 0, 0.6033], ["Se", "4i", 0.4517, 0, 0.7917]], "relaxed_in": "r²SCAN+rVV10", "starting_structure": "a calculated one from the Alexandria database"}, "ground_state": {"method": "r²SCAN+rVV10", "program": "dft", "energy_above_hull_meV_per_atom": 84, "band_gap_eV": 0.81, "band_gap_with_spin_orbit_eV": 0.77, "magnetic_order": "none"}, "notes_on_the_results": {"notes": ["With 2% less and more volume (steps of 0.02 in ln V), and the shape and atoms relaxed, the pressure changes by +0.60 and −0.52 GPa, which is a bulk modulus of 28.0 GPa. Each 1% of volume changes a by 0.35%, b by 0.12% and c by 0.53%, and the angles too.", "The r²SCAN+rVV10 gap changes by −60 meV when squeezed and by +59 meV when stretched, so dE/d ln V is 2.99 eV and dE/dP is −106.9 meV per GPa.", "The least direct gap changes by −49 meV when squeezed and by +41 meV when stretched, so its dE/d ln V is 2.26 eV and its dE/dP is −80.7 meV per GPa.", "The remaining notes are on the crystal's structure and ground state.", "The crystal lies 84 meV per atom above another structure of this formula, one built by analogy with a form of ZrSnS₃, in space group Pnma.", "At its size, the gap in r²SCAN+rVV10 is typically 20 to 40% too narrow, by our tests, and can be under half the real one."]}, "run_times": {"this_property": ["r²SCAN+rVV10 relaxation in a fixed cell, 9 runs (10 atoms, 144 k-points): from 21 s (5 steps) to 56 s (6 steps) on 16 vCPUs (Intel Xeon), summing to 4.8 min.", "r²SCAN+rVV10 single point with band energies, 3 runs (10 atoms): from 7 s (81 k-points, bands at 64 k-points) to 18 s (96 k-points, bands at 63 k-points) on 16 vCPUs, summing to 36 s.", "Together these used 86 vCPU-minutes."]}}